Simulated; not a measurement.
{"formula": "Sr2Pd2Zn3", "space_group": "C2/m", "property": "Bader charges", "method": {"name": "r²SCAN, with Bader's analysis of the density", "program": "our DFT code", "known_error": "In our tests on over 100 crystals, our DFT code's and VASP's mean charges of an element differed by 0.01 e in the median, and by about 0.3 e at most, in perchlorates, where our DFT code's match a calculation with all the electrons."}, "notes": ["Sites are numbered by element in the order of the structure's list, and are given only where an element's atoms differ by 0.05 e or more.", "A Bader charge is not an oxidation state: in a salt it's usually smaller, and in an alloy it also counts how the atoms share the space.", "Our own script averages the atoms' charges, and gives any maximum of the density on a bond between two like atoms of a non-metal or metalloid to those atoms.", "Electrons between the atoms, as in an electride, count as an atom's unless the density has a maximum there."], "structure": {"cell": {"a": 10.99, "b": 4.128, "c": 7.546, "beta": 116.96}, "sites": [["Sr", "4i", 0.3656, 0, 0.2382], ["Pd", "4i", 0.3702, 0, 0.7982], ["Zn", "2a", 0, 0, 0], ["Zn", "4i", 0.1604, 0, 0.4338]], "relaxed_in": "r²SCAN", "starting_structure": "a calculated one from the Alexandria database"}, "values": {"mean_charges_e": {"Sr": 1.31, "Pd": -1.07, "Zn": -0.16}, "charges_of_unlike_sites_e": {"Zn1": -0.05, "Zn2": -0.22}, "mean_basin_volumes_Å3": {"Sr": 20.5, "Pd": 25.2, "Zn": 20.4}}, "ground_state": {"method": "r²SCAN", "program": "our DFT code", "energy_above_hull_meV_per_atom": 3, "magnetic_order": "none"}, "run_times": {"this_property": ["Our DFT code, r²SCAN single point with Bader charges (7 atoms, 672 k-points): 9 s on 16 vCPUs (AMD EPYC)."]}}